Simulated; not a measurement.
{"formula": "CsTmZnTe3", "space_group": "Cmcm", "property": "relaxed structure and ground state", "method": {"name": "LAK", "program": "VASP 6.6.1", "in_general": "The crystal is relaxed with density functional theory in VASP, a plane-wave PAW code, using LAK, a meta-GGA functional, with spin. DFT starts from a learned potential's guess (PET-MAD or PET-OMat) where that lies near the starting structure, and from the starting structure too where the guess goes far. A few collinear magnetic orders are tried wherever a moment survives, and the relaxation keeps the starting symmetry unless such an order lowers it. All this is at 0 K, for perfectly ordered crystals, without zero-point energy, spin–orbit coupling, a Hubbard U or long-range dispersion forces. VASP gives the energies, forces and stresses, and our own optimiser moves the atoms and the cell, with the stress corrected for the finite cutoff.", "caveats": ["Holding 4f in the core can leave false steps in formation energy against La and Lu, which keep it in the valence. We haven't measured them in LAK. A frozen 4f shell overstates the lanthanides' contraction. In our r²SCAN tests against measured cells, insulators' volumes were typically 2% too large with Pr or Nd and 1 to 2% too small with Dy to Tm, against 0.5% too large with Y, La or Lu.", "Spin–orbit coupling, which is left out, may narrow this gap. In our tests on 257 tellurides, pooled over methods from PBE and r²SCAN to hybrids and G₀W₀, it took 0.2 eV off the gap in the median, and up to 0.6.", "Our PAW files hold the 4f electrons of Tm in the core, as those of a trivalent ion, so its 4f moments and levels are left out unless a method treats that shell by name."]}, "notes": ["Tm is calculated as trivalent, with its 4f electrons held in the core, so their moment and levels are left out.", "Holding 4f in the core can leave false steps in formation energy against La and Lu, which keep it in the valence. We haven't measured them in LAK. A frozen 4f shell overstates the lanthanides' contraction. In our r²SCAN tests against measured cells, insulators' volumes were typically 2% too large with Pr or Nd and 1 to 2% too small with Dy to Tm, against 0.5% too large with Y, La or Lu."], "values": {"volume_Å3_per_atom": 37.61, "density_g_per_cm3": 5.52, "formation_energy_eV_per_atom": -1.215, "band_gap_eV": 1.89, "least_direct_gap_eV": 1.89, "magnetic_order_without_4f_moments": "none"}, "structure": {"cell": {"a": 4.456, "b": 17.207, "c": 11.771}, "sites": [["Cs", "4c", 0, 0.2546, 0.25], ["Tm", "4a", 0, 0, 0], ["Zn", "4c", 0, 0.538, 0.25], ["Te", "4c", 0, 0.9418, 0.25], ["Te", "8f", 0, 0.3812, 0.5562]], "relaxed_in": "LAK", "starting_structure": "a measured one from the Crystallography Open Database", "before_relaxation": {"space_group": "Cmcm", "cell": {"a": 4.347, "b": 16.712, "c": 11.516}, "sites": [["Cs", "4c", 0, 0.2551, 0.25], ["Tm", "4a", 0, 0, 0], ["Zn", "4c", 0, 0.5396, 0.25], ["Te", "4c", 0, 0.9411, 0.25], ["Te", "8f", 0, 0.3784, 0.5545]]}}, "measured": ["Measured at 153 K: a = 4.347 Å, b = 16.712 Å and c = 11.516 Å (Yao et al., Inorganic Chemistry, 2004; COD 4312037). The relaxed volume is 7.9% larger. In the measured cell, the relaxed fractional coordinates put every atom within 0.06 Å of its measured place."], "notes_on_the_results": {"notes": ["Relaxed CsTmZnTe₃: space group Cmcm, 12 atoms in the primitive cell, 37.61 Å³ per atom, 5.52 g/cm³", "Neighbours: Cs has 8 Te (2 at 3.92, 4 at 3.95 and 2 at 4.21 Å). Tm has 6 Te (4 at 3.09 and 2 at 3.11 Å) [TmTe₆ octahedron]. Zn has 4 Te (2 at 2.67 and 2 at 2.78 Å) [ZnTe₄ tetrahedron, angles 107 to 117°]. Te1 has 2 Zn at 2.78 Å (107° apart), 2 Tm at 3.11 Å and 2 Cs at 3.92 Å. Te2 has 1 Zn at 2.67 Å, 2 Tm at 3.09 Å and 3 Cs (2 at 3.95 and 1 at 4.21 Å). The shortest Tm–Zn distance is 3.75 Å.", "Formation energy: −1.215 eV per atom, from bcc Cs (space group Im-3m), hcp Tm (space group P6_3/mmc, with weak ferromagnetic 5d moments in LAK), hcp Zn (space group P6_3/mmc) and trigonal Te (space group P3_121).", "Magnetism: no moments survive from a start with parallel spins. Tm's 4f moment is left out, since its 4f electrons are held in the core.", "Band gap (LAK): 1.89 eV, direct, at Γ. Spin–orbit coupling, which is left out, may narrow this gap. In our tests on 257 tellurides, pooled over methods from PBE and r²SCAN to hybrids and G₀W₀, it took 0.2 eV off the gap in the median, and up to 0.6."]}, "run_times": {"this_calculation": ["VASP, LAK single point (12 atoms, 20 k-points, spin-polarised, light settings): 5.5 min on 4 vCPUs (AMD EPYC).", "The learned potential PET-OMat, finite-difference Hessian to precondition DFT's relaxation, 2 runs (12 atoms): 11 to 12 s each on 4 vCPUs (AMD EPYC).", "VASP, LAK relaxation, 2 runs (12 atoms): 9.4 min (81 k-points, 3 steps) and 23 min (20 k-points, 9 steps) on 16 vCPUs (AMD EPYC).", "VASP, LAK single point with band energies (12 atoms, 24 k-points, bands at 52 k-points): 4.9 min on 16 vCPUs (AMD EPYC).", "Together these used 10 vCPU-hours."]}}